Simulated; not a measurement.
{"formula": "CuSn2", "space_group": "Pnma", "property": "electric field gradients and quadrupole couplings", "method": {"name": "r²SCAN", "program": "dft", "known_error": "In our tests on 74 crystals, 83 quadrupole couplings of various elements lay typically 10% from the measured ones, and within 25% four times in five, though small ones can be far off."}, "notes": ["The gradients are for atoms at rest. Vzz is the tensor's principal value of largest size. A coupling is the size of eQVzz/h, for the isotope's tabulated quadrupole moment Q (Stone, IAEA, INDC(NDS)-0833, 2021). A site's number counts its element's sites in the structure's order.", "Spin–orbit coupling is left out, which can move the gradients at and beside Sn. In our tests it moved some heavy elements' by next to nothing, and Bi's in Bi₂Se₃ by over half.", "The remaining notes are on the crystal's structure and ground state.", "r²SCAN puts grey tin, the reference for Sn, about 0.1 eV per atom too far below white tin, the metal (against the real difference in Mehl et al., arXiv:2010.07168). So a metal's formation energy can be about 0.1 eV too high for each Sn atom, as our fit to measured intermetallics also finds, with a wide scatter. That changes its energy above the hull only where elemental Sn is a competing phase."], "caution": "Some of these results are doubtful; see the notes after them.", "values": {"sites": {"Cu": {"Vzz_1e21_V_per_m2": -1.92, "asymmetry": 0.41, "Vzz_axis": "along b", "isotope": "63Cu", "quadrupole_coupling_size_MHz": 10.2, "highest_NQR_line_MHz": 5.26}, "Sn1": {"Vzz_1e21_V_per_m2": -5.57, "asymmetry": 0.72}, "Sn2": {"Vzz_1e21_V_per_m2": 5.9, "asymmetry": 0.89}}}, "structure": {"cell": {"a": 5.364, "b": 4.116, "c": 11.614}, "sites": [["Cu", "4c", 0.1285, 0.25, 0.0293], ["Sn", "4c", 0.1223, 0.25, 0.4084], ["Sn", "4c", 0.3913, 0.25, 0.6855]], "relaxed_in": "r²SCAN", "starting_structure": "a calculated one from the Open Quantum Materials Database"}, "ground_state": {"method": "r²SCAN", "program": "dft", "energy_above_hull_meV_per_atom": 118, "magnetic_order": "none"}, "notes_on_the_results": {"notes": ["By Löwdin's projections, Cu's d orbitals hold 9.73 electrons, and dxy + dx²−y² − (dxz + dyz)/2 − dz² is 0.00, with z along the axis of Vzz. These counts move charge from anions to cations, so they compare only between sites with like neighbours, and to about 0.03 electron. A positive imbalance makes Vzz more positive, but uneven p orbitals, which aren't counted, often outweigh it.", "At Sn1 and Sn2, a coarser mesh of k-points may change the gradient by up to a quarter, or by 0.04 × 10²¹ V/m² where it is small.", "Where the asymmetry is near 1, Vzz's sign and axis say little.", "The remaining notes are on the crystal's structure and ground state.", "Another structure of this formula, one from Alexandria in space group R-3m, lies 25 meV per atom below the crystal."]}, "run_times": {"this_property": ["r²SCAN single point with electric field gradients, 2 runs (12 atoms): 15 s (378 k-points) and 25 s (704 k-points) on 16 vCPUs (Intel Xeon).", "r²SCAN single point (12 atoms, 378 k-points): 25 s on 16 vCPUs (Intel Xeon).", "Together these used 17 vCPU-minutes."]}}